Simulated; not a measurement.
{"formula": "CaBr2", "space_group": "Pnnm", "property": "relaxed structure and ground state", "method": {"name": "MS2", "program": "VASP 6.6.1", "in_general": "The crystal is relaxed with density functional theory in VASP, a plane-wave PAW code, using MS2, a meta-GGA functional, with spin. DFT starts from a learned potential's guess (PET-MAD or PET-OMat) where that lies near the starting structure, and from the starting structure too where the guess goes far. A few collinear magnetic orders are tried wherever a moment survives, and the relaxation keeps the starting symmetry unless such an order lowers it. All this is at 0 K, for perfectly ordered crystals, without zero-point energy, spin–orbit coupling, a Hubbard U or long-range dispersion forces. VASP gives the energies, forces and stresses, and our own optimiser moves the atoms and the cell, with the stress corrected for the finite cutoff. In our tests, runs on one structure settled in states up to 0.17 eV per atom apart, and volumes were up to 8% too small."}, "structure": {"cell": {"a": 6.596, "b": 6.925, "c": 4.352}, "sites": [["Ca", "2a", 0, 0, 0], ["Br", "4g", 0.2669, 0.336, 0]], "relaxed_in": "MS2", "starting_structure": "a measured one from the Crystallography Open Database", "before_relaxation": {"space_group": "Pnnm", "cell": {"a": 6.584, "b": 6.871, "c": 4.342}, "sites": [["Ca", "2a", 0, 0, 0], ["Br", "4g", 0.275, 0.325, 0]]}}, "values": {"volume_Å3_per_atom": 33.14, "density_g_per_cm3": 3.34, "formation_energy_eV_per_atom": -2.145, "band_gap_eV": 5.25, "least_direct_gap_eV": 5.25, "magnetic_order": "none"}, "measured": ["Measured at an unlisted temperature: a = 6.584 Å, b = 6.871 Å and c = 4.342 Å (Brackett et al., Journal of Inorganic and Nuclear Chemistry 25, 1295, 1963; COD 4031227). The relaxed volume is 1.2% larger. In the measured cell, the relaxed fractional coordinates put every atom within 0.10 Å of its measured place."], "notes_on_the_results": {"notes": ["Relaxed CaBr₂: space group Pnnm, 6 atoms in the primitive cell, 33.14 Å³ per atom, 3.34 g/cm³", "Neighbours: Ca has 6 Br (4 at 2.90 and 2 at 2.92 Å) [CaBr₆ octahedron, angles 83 to 97°]. Br has 3 Ca (2 at 2.90 and 1 at 2.92 Å).", "Formation energy: −2.145 eV per atom, from fcc Ca (space group Fm-3m) and solid Br₂ (space group Cmce).", "Magnetism: no moments survive from a start with parallel spins.", "Band gap (MS2): 5.25 eV, direct, at Γ. The valence bands are as high at a point near k = (0.17, 0, 0), to within 0.01 eV. Here k is in the reciprocal axes of the conventional cell."]}, "run_times": {"this_calculation": ["VASP, MS2 single point, 2 runs (6 atoms): 75 s (24 k-points, spin-polarised, light settings) and 96 s (120 k-points) on 4 vCPUs (AMD EPYC).", "The learned potential PET-OMat, finite-difference Hessian to precondition DFT's relaxation (6 atoms): 9 s on 4 vCPUs (AMD EPYC).", "VASP, MS2 relaxation (6 atoms, 24 k-points, 3 steps): 2.2 min on 4 vCPUs (AMD EPYC).", "VASP, MS2 single point with band energies (6 atoms, 48 k-points, bands at 90 k-points): 5.1 min on 4 vCPUs (AMD EPYC).", "Together these used 41 vCPU-minutes."]}}